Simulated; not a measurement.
{"formula": "CaBeZr2N4", "space_group": "Cmcm", "property": "effective masses", "method": {"name": "r²SCAN without spin–orbit coupling or phonons, as the bare bands' conductivity masses, averaged over each edge's carriers at 300 K", "program": "The DFT code and BoltzTraP2 26.3.1", "known_error": "In our tests against HSE06 with spin–orbit coupling, r²SCAN's mean masses were 8% off for the electrons of 12 semiconductors and 13% off for the holes of nine, which were mostly too light."}, "notes": ["A carrier's mass is the harmonic mean over directions.", "The distance to the next band is the least at one k-point, among the states within 0.1 eV of the edge.", "Coordinates of k are in the reciprocal axes of the conventional cell."], "caution": "Some of these results are doubtful; see the notes after them.", "values": {"electron_mass_mₑ": 0.38, "electron_masses_by_direction_mₑ": {"along a": 0.22, "along b": 0.47, "along c": 0.83}, "electron_density_of_states_mass_mₑ": 0.43, "effective_density_of_conduction_states_at_300_K_per_cm3": 7.1e+18, "conduction_bottom_at": "zone-boundary point k = (0, 1, 0)", "distance_to_the_next_conduction_band_eV": 0.51, "hole_mass_mₑ": 0.97, "hole_masses_by_direction_mₑ": {"along c": 0.48, "along a": 1.5, "along b": 2.8}, "hole_density_of_states_mass_mₑ": 2.6, "effective_density_of_valence_states_at_300_K_per_cm3": 1e+20, "valence_top_at": "near k = (0.07, 0, 0)", "distance_to_the_next_valence_band_eV": 0.0}, "structure": {"cell": {"a": 3.232, "b": 10.816, "c": 10.8}, "sites": [["Ca", "4c", 0, 0.099, 0.25], ["Be", "4c", 0, 0.826, 0.25], ["Zr", "8f", 0, 0.366, 0.0554], ["N", "4a", 0, 0, 0], ["N", "4c", 0, 0.4184, 0.25], ["N", "8f", 0, 0.2589, 0.6173]], "relaxed_in": "r²SCAN", "starting_structure": "a calculated one from the Alexandria database"}, "ground_state": {"method": "r²SCAN", "program": "dft", "energy_above_hull_meV_per_atom": 0, "magnetic_order": "none"}, "notes_on_the_results": {"notes": ["HSE06 puts the valence top at Γ, so the holes' masses may differ from these.", "The remaining notes are on the crystal's structure and ground state.", "At its size, the gap in r²SCAN is typically 20 to 40% too narrow, by our tests, and can be under half the real one."]}, "run_times": {"this_property": ["r²SCAN single point with band energies, 6 runs (16 atoms, 180 k-points): from 10 s (bands at 68 k-points) to 17 s (bands at 320 k-points) on 16 vCPUs, summing to 81 s.", "r²SCAN single point with band energies (16 atoms, 180 k-points, bands at 1 k-point): 10 s on 4 vCPUs (Intel Xeon).", "BoltzTraP2, band interpolation and Boltzmann transport (16 atoms, 7 bands, 756 irreducible k-points): 31 s on 4 vCPUs (AMD EPYC).", "Together these used 24 vCPU-minutes."]}}